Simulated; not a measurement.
{"formula": "Ti3SnN2", "space_group": "P6_3/mmc", "property": "relaxed structure and formation energy", "method": {"name": "r²SCAN", "program": "dft", "known_error": "On compounds other than oxides and halides in our tests, it missed measured formation enthalpies by 0.06 eV per atom and volumes by 1.6% on average. Its competing phases and elements may have used one too. Put on one zero, their energies agreed within 0.13 meV per atom in nine of ten, but about one magnetic run in fifty ended in another state."}, "notes": ["A learned potential took the relaxation's first steps, and DFT finished it. No distortion of lower symmetry was looked for, except any that an order of spins or orbitals brings, so the crystal may be unstable against one.", "The values with spin–orbit coupling rest on a further run, with no atom moved. All the others leave it out.", "The hull is built from a list of measured and predicted phases of these elements, in the same method. Most of those were relaxed by a learned potential and then loosely by DFT, which in a few left the potential's cell as it was.", "In our tests the cohesive energies of 22 transition metals missed by 0.4 eV per atom on average, and a compound carries its elements' errors in proportion.", "The states at the Fermi level are averaged over about 0.1 eV.", "A label such as Ti1 counts that element's sites, in the structure's order.", "The formation energy is relative to ω-Ti (lower in r²SCAN than its usual form), grey Sn and N₂ molecules.", "Our list of phases has no other structure of this formula, so none was compared."], "values": {"formation_energy_eV_per_atom": -1.402, "energy_above_hull_meV_per_atom": 33, "cohesive_energy_eV_per_atom": 5.88, "band_gap_eV": 0.0, "states_at_fermi_level_per_eV_per_atom": 0.6, "unenhanced_sommerfeld_coefficient_mJ_per_K2_per_mol_of_atoms": 1.42, "density_g_per_cm3": 6.37, "volume_Å3_per_atom": 12.62, "magnetic_order": "none", "formation_energy_with_spin_orbit_eV_per_atom": -1.402, "band_gap_with_spin_orbit_eV": 0.0, "states_at_fermi_level_with_spin_orbit_per_eV_per_atom": 0.6, "dimensions_of_bonding": 3, "is_polar": false, "nearest_neighbours_Å": {"Ti–N": 2.09, "Ti–Sn": 2.92}, "neighbours": {"Ti1": "6 N at 2.15 Å and 12 Ti (6 at 2.93 and 6 at 3.06 Å) [TiN₆ octahedron]", "Ti2": "3 N at 2.09 Å, 3 Sn at 2.92 Å and 9 Ti (3 at 2.93 and 6 at 3.06 Å)", "Sn": "6 Ti at 2.92 Å and 6 Sn at 3.06 Å [anticuboctahedron]", "N": "6 Ti (3 at 2.09 and 3 at 2.15 Å) [NTi₆ octahedron, angles 87 to 94°]"}, "lowest_mixture_of_other_formulas": [{"formula": "Ti6N5", "space_group": "C2/m", "share_of_atoms": 0.733, "formation_energy_eV_per_atom": -1.854, "structure_is_from": "Alexandria"}, {"formula": "Ti2Sn3", "space_group": "Cmce", "share_of_atoms": 0.25, "formation_energy_eV_per_atom": -0.303, "structure_is_from": "the Materials Project"}, {"formula": "Sn", "share_of_atoms": 0.017}], "energy_above_that_mixture_meV_per_atom": 33}, "structure": {"cell": {"a": 3.064, "c": 18.628}, "sites": [["Ti", "2a", 0, 0, 0], ["Ti", "4f", "1/3", "2/3", 0.1253], ["Sn", "2b", 0, 0, 0.25], ["N", "4f", "1/3", "2/3", 0.5658]], "relaxed_in": "r²SCAN", "before_relaxation": {"source": "a calculated one, made by putting other elements into a structure from the Materials Project or the Crystallography Open Database and relaxing it with the learned potential PET-OMat", "space_group": "P6_3/mmc", "cell": {"a": 3.095, "c": 18.477}, "sites": [["Ti", "2a", 0, 0, 0], ["Ti", "4f", "1/3", "2/3", 0.1249], ["Sn", "2b", 0, 0, 0.25], ["N", "4f", "1/3", "2/3", 0.5663]]}}, "notes_on_the_results": {"notes": ["Through its 6 N, Ti1 shares edges with 12 Ti, and corners with 6 Ti (Ti–N–Ti 177°). Through its 3 N, Ti2 shares edges with 3 Ti, and corners with 9 Ti (Ti–N–Ti 94 to 177°). That count leaves out Sn.", "The relaxed crystal is itself among the listed phases, one from OQMD.", "No lower state came from starting with parallel or opposed spins. The first, coarse run had moments, which died in the relaxation."]}, "run_times": {"relaxation_and_ground_state": ["The learned potential PET-MAD, first guess at the structure, which DFT may not use (12 atoms): 14 s on 4 vCPUs (Intel Xeon).", "r²SCAN single point, 10 runs: from 7 s (12 atoms, 288 k-points, light settings) to 61 s (24 atoms, 144 k-points, spin-polarised, light settings) on 4 vCPUs, summing to 3.5 min.", "r²SCAN single point (24 atoms, 144 k-points, spin-polarised, light settings): 22 s on 16 vCPUs (Intel Xeon).", "r²SCAN relaxation (12 atoms, 288 k-points, spin-polarised, 6 steps): 34 s on 4 vCPUs (AMD EPYC).", "r²SCAN relaxation (12 atoms, 288 k-points, spin-polarised, 6 steps): 17 s on 16 vCPUs (AMD EPYC).", "r²SCAN single point with band energies (12 atoms, 507 k-points, bands at 153 k-points): 20 s on 4 vCPUs (AMD EPYC 9R45).", "r²SCAN single point with density of states (12 atoms, 200 k-points, 1,600-point k-mesh for the density of states): 25 s on 4 vCPUs (AMD EPYC 7R32).", "r²SCAN+SOC single point with density of states (12 atoms, 200 k-points, 1,600-point k-mesh for the density of states): 3 s on one H100 GPU.", "Together these used 31 vCPU-minutes and 3 s of an H100."]}}